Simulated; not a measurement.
{"material": "amorphous GaNbO₄ on GaN", "family": "amorphous insulators on GaN and silicon carbide", "design": {"channel": "GaN", "host": "Nb", "guest": "Ga", "share": 0.5, "nitrogen": 0}, "what": "band alignment of amorphous GaNbO₄ on GaN(0001)", "method": "The line-up is the mean of 10 stacks in r²SCAN, and the insulator's edges are the median of 6 vibrating cells in dielectric-dependent PBE0. All were quenched with the learned potential PET-MAD. The channel's edges are HSE06's, with spin–orbit coupling. The code is our DFT code, but for the channel's lattice and spin–orbit shift and the permittivity, which are VASP's. The interfaces are abrupt, with no interlayer. A stack has a gap if r²SCAN gives it over 0.3 eV at its one k-point. The others are averaged in, and the barriers are unsound if they are the majority. VASP is version 6.6.1, in our patched build r9 for the channel, and our patched build r10 for the permittivity. Stacks and cells of the glass are tested by their structures, with limits of our own, and those that fail are left out of the means. A stack fails if no chain of bonds leads through its insulator, if it holds a molecule of N₂, or if it partly crystallised. A cell of the glass fails for either of the last two reasons, and also counts as partly crystallised if neighbouring cations' bond-order vectors q₆ overlap by over 0.5 on average. One with a bond between two anions is also run in r²SCAN on 2×2×2 k-points, and fails unless it has a gap of at least 0.5 eV there. Any that fail several tests are counted under only one. The method's own check against measurements was made without these tests. In 4 of the 6 cells of the glass that count, the conduction edge passes over a different number of empty levels in the snapshot than at rest, so its shift with the vibrations is partly a change of level. PET-MAD gives forces in two ways, as the gradient of its energy and by a quicker direct prediction, which needn't agree with it. The glass alone was quenched with the gradient. The stacks, and the glasses in the method's own check against measurements, were quenched with the direct forces. On average, the middles of the stacks' films are 81% as dense as the glass. The optical permittivity is from r²SCAN in VASP.", "check_against_measurements": {"summary": "Barriers for holes were compared with 18 photoemission values from three groups, mostly of simple oxides on GaN. A change of insulator within one group's values was 0.63 eV off, against 1.03 eV for predicting no change, but among the metal oxides alone it was hardly better than predicting no change. Barriers for electrons failed the same check (1.6 eV off, no better than no change), and oxynitrides, the interface's own dipole and the other properties are unchecked.", "properties": {"barrier for holes": {"bar": "missed, with an error in a change of 0.63 eV, where 0.5 was allowed and predicting no change gives 1.03", "least_change_taken_as_resolved": "0.65 eV"}}, "failed": {"barrier for electrons": "an error in a change of 1.63 eV, against a bar of 0.50 and 1.60 for predicting no change"}}, "known_limit": "Against 12 measured cases on GaN and SiC, ten of this method's conduction edges were within about 0.8 eV, as often high as low. MgO's was about 3 eV too low, and that of an oxide of Al and Ti 1.5 eV too high. So a change in the barrier for electrons between insulators was no better than predicting none.", "caveats": ["By our own rule, a cell is partly crystallised if its cations' strongest Bragg peak is over half a perfect crystal's. Glassy ones have 0.15 to 0.4 of it, and some lie between.", "The hybrid's gaps of these glasses can miss those of real films by about 2 eV either way. Silica's is 9.9 eV against a measured 8.9 (Afanas'ev and Stesmans, 2000), and MgO's barriers on GaN are 2.3 eV for holes and 0.1 for electrons, against a measured 1.2 and 2.8 (Supardan and colleagues, 2019)."], "against_photoemission": "This very pair wasn't compared. In the check's Ga₂O₃ on GaN, the insulator's conduction edge over the channel's valence edge is 0.38 eV below one group's measured value, and the barrier for holes is within 0.1 eV of one group's measured value. This design may miss by another amount.", "percent_of_stacks_with_a_gap": 100.0, "channel_gap_ev": 3.154, "values": {"electron_barrier_ev": 1.12, "hole_barrier_ev": 1.302, "insulator_gap_ev": 5.576, "density_g_cm3": 4.2, "optical_permittivity": 3.616}, "standard_errors_of_sampling": {"electron_barrier_ev": 0.116, "hole_barrier_ev": 0.1, "insulator_gap_ev": 0.114, "density_g_cm3": 0.059, "optical_permittivity": 0.053}, "tests_of_the_structures": {"stacks": {"calculated": 10, "passed": 10}, "cells_of_the_glass": {"calculated": 6, "passed": 6}}, "definitions": "The barrier for holes is the channel's valence edge less the insulator's, and that for electrons is the insulator's conduction edge less the channel's. By our own rule, the glass's valence edge passes over one filled level for every 20 anions, which in oxides usually puts it 0.2 to 0.7 eV under the highest, and with nitrogen can put it further. Its conduction edge passes over up to as many empty levels that are spread over fewer than ten atoms.", "run_times": ["r²SCAN and HSE06 on the channel's crystal in our DFT code (4 atoms): 11 s on 16 vCPUs (Intel Xeon).", "melt and quench of the insulator on the channel with PET-MAD, 10 runs (291 atoms): 817 to 1,413 s each on 16 vCPUs (AMD EPYC, Intel Xeon).", "r²SCAN relaxation of the stack in our DFT code, 10 runs (381 atoms): 419 to 1,259 s each on 16 vCPUs (AMD EPYC, Intel Xeon).", "melt, quench and vibrations of the glass with PET-MAD, on its energy's gradient, 6 runs (108 atoms): 2,719 to 3,807 s each on 4 vCPUs (AMD EPYC).", "r²SCAN relaxation of the glass in our DFT code, 6 runs (108 atoms): 128 to 1,104 s each on 16 vCPUs (AMD EPYC, Intel Xeon).", "levels of the glass in our DFT code, once with HSE06 and twice with dielectric-dependent PBE0, 6 runs (108 atoms): 348 to 615 s each on 16 vCPUs (AMD EPYC, Intel Xeon)."]}